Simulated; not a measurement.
{"property": "binding of a point defect to a dislocation", "host": "ZnSe", "host_structure": "zinc-blende", "dislocation": "30° Shockley partial", "burgers_vector": "1/6⟨112⟩, 2.31 Å long", "line": "⟨110⟩", "glide_plane": "{111}", "core": "Zn core", "form": "glide set, unreconstructed", "defect": "N in place of Se", "series": ["Substitutes for Se, and its vacancy, at the 30° Shockley partial (Zn core) in ZnSe, by defect", "N in place of Se at the dislocations of ZnSe, by dislocation"], "definition": "The defect's energy in the perfect crystal less that at its best place found at the core, each over the same cell without it, so that a positive value means attraction. The defect is defined by the atoms added and removed, and may take any shape. The main value has the Fermi level at the middle of each method's own gap, and on each side the charge that HSE06 makes stable there, among those found. The cores' own bands keep their filling.", "cell": "A periodic cell of 576 atoms, 16.0 Å long along the line, has two straight dislocations of opposite sign, joined by a ribbon of intrinsic stacking fault. Each lies 19 Å from the nearest other, and the cell was strained to cancel its mean stress, except along the line. The two cores are chemically unlike, and can carry opposite charges, which shifts each one's electrostatic potential. One dislocation takes the defect.", "method": "Plane-wave PAW DFT in our DFT code, at 0 K, with no vibrations or spin–orbit coupling. Every run has a cutoff of 330 eV (the middle of its fade, and below the program's default for many elements), with our DFT code's larger frozen core for Se, and Gaussian smearing of 0.01 eV. r²SCAN relaxed the structures, at its own lattice. The values in HSE06 and a dielectric-dependent r²SCAN hybrid (15.6% exact exchange, which is 1/ε∞ in r²SCAN) are single points on those. Each supercell's energy follows our DFT code's search for lower electronic states, magnetic ones included. The reference is a perfect supercell of 576 atoms with the same length along the line. Forces are under 0.02 eV/Å, at the k-point (¼, ¼, ¼). Charged cells have Kumagai and Oba's correction, with r²SCAN's static permittivity (a mean of 9.5), and the two cells are aligned by the potential at the atoms farthest from the cores. A charge counts only where our own test finds its carriers bound to the defect, and not spread through the cell or along a core. A carrier that only a hybrid's own relaxation would trap is missed.", "search": "At the core the learned potential PET-MAD made 57 relaxations, from unlike sites and from random leaps. At each charge of the main search another learned potential relaxed 34 starts. DFT relaxed 9 structures: the lowest of those and some sites picked for their strain or bonding, and at other charges its own lowest and some with a bond opened. The perfect crystal was searched likewise, with 7 in DFT.", "known_errors": "This kind of calculation missed its small check against measurements. In Si, r²SCAN binds neutral O 44% and neutral B 90% more strongly than measured, and neutral Au 53% more weakly, though measurements average over sites. A weaker check of sites, mostly against images of nitride alloys, passed with 9 of 10: in eight cases in GaN, AlN and diamond (four from one experiment) r²SCAN puts the solute on the observed side of the core, as its size alone would, and in GaN it picks the dislocation that gathers more Al, but not the one that gathers more Mg. Binding energies in other hosts, and the charge levels, are unchecked. In 15 repeats, a cell with 1.8 times the atoms changed r²SCAN's binding by 0.025 eV (3%) on average, and by up to 0.08 eV (20%) for a charged dopant in GaAs. In 5, a longer line changed it by 0.016 eV (1%) on average. In 29 random cases, two searches from different seeds, one twice as wide and neither with exchanges of atoms, gave main values within 0.05 eV in 25. For a vacancy and an interstitial in SiC they differed by 0.6 and 0.7 eV (19 and 66%). In 6 cases the energy at some charge differed by over 0.1 eV, so the other charges and the levels are less sure. On 67 bindings in 14 semiconductors, r²SCAN in VASP differed by 0.024 eV (2%) on average, and at most by 0.18 eV (43%), for Cu in InP. That leaves out five in which VASP ended in another spin state, and those in which it gave no value. In 58 tests of r²SCAN, PBEsol and RPBE on small cells, these settings gave forces within 0.5% of those at 600 eV with the default cores.", "doubts": ["A charged defect's binding here includes the electrostatic potential of a charged line, which depends on the distance to the other core, and in a real crystal on its screening."], "charge": {"at_the_core": -1, "in_the_perfect_crystal": -1}, "binding_energy_eV": {"r²SCAN": 0.83, "HSE06": 0.85, "dielectric-dependent r²SCAN hybrid": 0.87}, "agreement": "All find attraction. They span 0.04 eV, or 5% of their mean size.", "by_charge": {"+1": {"r²SCAN at the core": "leaves holes in a band", "r²SCAN in the perfect crystal": "leaves holes in a band"}, "0": {"r²SCAN at the core": "leaves holes in a band", "r²SCAN in the perfect crystal": "3 Zn at 1.95 Å, 1.0 μB, and metastable, as freeing carriers to a band gains 0.45 eV"}, "−1": {"r²SCAN at the core": "4 Zn at 1.90–1.96 Å, 0.0 μB", "r²SCAN in the perfect crystal": "4 Zn at 1.96 Å, 0.0 μB", "binding_eV": {"r²SCAN": 0.83, "HSE06": 0.85}}}, "charge_levels": {"about": "Transitions between the charges that count, in eV above the perfect crystal's valence edge, so with no shallow, hydrogen-like ones. HSE06 has only the charges that r²SCAN makes stable in or near its gap, at the core or in the crystal. The core's are given only within the window in which the clean core stays neutral, as judged by the clean array's bands and by opening or forming a bond to trap two carriers, with like trials of one.", "r²SCAN": {"crystal's_gap": 1.88, "in_the_perfect_crystal": "none found", "window": [0.57, 1.56], "at_the_core": "none found", "binding_eV_with_the_Fermi_level_at_the_window's_ends": [0.83, 0.83]}, "HSE06": {"crystal's_gap": 2.42, "in_the_perfect_crystal": "none found", "window": [0.62, 2.0], "at_the_core": "none found", "binding_eV_with_the_Fermi_level_at_the_window's_ends": [0.85, 0.85]}}, "by_place": {"about": "r²SCAN's binding at each unlike place that it relaxed, with the charge −1 there and in the perfect crystal.", "columns": ["x from the core's middle (Å)", "y", "the clean site's volume (% over the crystal's)", "nearest atoms", "binding (eV)"], "rows": [[0.0, 2.5, -1.7, "4 Zn at 1.90–1.96 Å", 0.83], [-2.1, -0.9, 2.4, "4 Zn at 1.90–1.99 Å", 0.58], [2.1, -0.9, 3.5, "4 Zn at 1.91–2.00 Å", 0.52], [-0.6, -4.2, 3.8, "4 Zn at 1.96–1.99 Å", 0.13], [-9.3, 8.9, 0.0, "4 Zn at 1.96 Å", 0.0, "between the dislocations"]]}, "structures_in_r²SCAN": {"about": "Of the main states. Atoms are given in Å from the guest, with z along the line, and at the core y normal to {111}. The crystal's nearest neighbours are 2.45 Å apart. A Löwdin charge depends on its basis, and suits only a comparison of the two places.", "clean_core": {"period_ang": 4.01, "in_8.01_ang_of_line": {"rings_of_3_4_5_or_7_atoms": {}, "atoms_without_their_four_usual_neighbours": {"Zn bonded to 3 Se": 2}}, "shortest_and_longest_bonds_ang": {"Zn–Se": [2.36, 2.52]}, "least_and_greatest_bond_angle_deg": [94, 125]}, "at_the_core": {"ang_from_the_core's_middle": 2.5, "side": "the extra half-plane's (compressed)", "clean_site's_Voronoi_volume_percent_over_the_crystal's": -1.7, "clean_site's_neighbours": {"Zn": 4}, "electron's_potential_energy_at_the_clean_site_over_the_far_atoms'_eV": -0.5, "nearest_atoms": "4 Zn at 1.90–1.96 Å", "ang_off_its_site": 0.03, "host_atoms_that_moved_over_0.3_bonds": 0, "Lowdin_charge_e": -1.63, "moment_added_to_the_cell_muB": 0.0, "charge_correction_eV": 0.07, "atoms": ["N 0.00 0.00 0.00", "Zn 0.00 -1.90 -0.02", "Zn -0.97 0.67 -1.56", "Zn 1.85 0.64 -0.15", "Zn -0.94 0.64 1.60", "Se 3.30 -0.15 1.72", "Se -3.31 -0.14 -1.72", "Se 2.27 3.08 -0.14", "Se -1.13 3.08 1.98", "Se -1.14 3.10 -1.96", "Se -0.01 -0.01 -3.88", "Se -1.91 -3.34 0.51", "Se 1.89 -3.36 -0.56", "Se -0.02 -0.02 3.91", "Se 3.31 -0.14 -2.16", "Se -3.28 -0.12 2.20", "Zn 3.19 -2.57 1.44", "Zn -3.21 -2.56 -1.48"]}, "in_the_perfect_crystal": {"nearest_atoms": "4 Zn at 1.96 Å", "ang_off_its_site": 0.0, "host_atoms_that_moved_over_0.3_bonds": 0, "Lowdin_charge_e": -1.61, "moment_added_to_the_cell_muB": 0.0, "charge_correction_eV": 0.07, "atoms": ["N 0.00 0.00 0.00", "Zn 0.00 -1.96 0.00", "Zn 1.85 0.65 0.00", "Zn -0.92 0.65 1.60", "Zn -0.92 0.65 -1.60", "Se -1.13 3.17 -1.96", "Se -3.36 0.01 -1.96", "Se 3.38 0.01 -1.93", "Se 1.12 -3.19 -1.93", "Se 2.27 3.17 0.00", "Se -2.23 -3.19 0.00", "Se -1.13 3.17 1.97", "Se -3.36 0.01 1.97", "Se 1.12 -3.19 1.94", "Se 3.38 0.01 1.94", "Se -0.02 0.01 -3.91", "Se -0.02 0.01 3.91"]}}, "run_times": ["r²SCAN relaxation of the host alone in the dipole's cell, with a search for lower electronic states, in our DFT code (576 atoms): 45 s on one H100.", "a search of a defect's sites and shapes, with the learned potential PET-MAD, 2 runs (576 atoms): 177 to 201 s each on 16 vCPUs (AMD EPYC, Intel Xeon).", "r²SCAN relaxation of the defect in the dipole's cell, with a search for lower electronic states, in our DFT code, 9 runs (576 atoms): 47 to 283 s each on one H100.", "relaxations with a learned potential, and not DFT, 6 runs (576 atoms): 2 to 9 s each on one shared H100.", "HSE06 single point of the defect in the dipole's cell, with a search for lower electronic states, in our DFT code (576 atoms): 111 s on one H100.", "HSE06 single point of the host alone in the dipole's cell, with a search for lower electronic states, in our DFT code (576 atoms): 102 s on one H100.", "r²SCAN relaxation of carriers that the clean core traps, in the dipole's cell, with a search for lower electronic states, in our DFT code, 6 runs (576 atoms): 46 to 294 s each on one H100.", "r²SCAN relaxation of the host after the guest has left, in the dipole's cell, with a search for lower electronic states, in our DFT code (576 atoms): 59 s on one H100.", "HSE06 single point of carriers that the clean core traps, in the dipole's cell, with a search for lower electronic states, in our DFT code (576 atoms): 100 s on one H100.", "dielectric-dependent r²SCAN hybrid single point of the defect in the dipole's cell, with a search for lower electronic states, in our DFT code (576 atoms): 148 s on one H100.", "dielectric-dependent r²SCAN hybrid single point of the host alone in the dipole's cell, with a search for lower electronic states, in our DFT code (576 atoms): 134 s on one H100.", "r²SCAN relaxation of the host alone in the perfect supercell, with a search for lower electronic states, in our DFT code (576 atoms): 46 s on one H100.", "r²SCAN relaxation of the defect in the perfect supercell, with a search for lower electronic states, in our DFT code, 7 runs (576 atoms): 46 to 91 s each on one H100.", "HSE06 single point of the defect in the perfect supercell, with a search for lower electronic states, in our DFT code, 2 runs (576 atoms): 110 to 112 s each on one H100.", "HSE06 single point of the host alone in the perfect supercell, with a search for lower electronic states, in our DFT code (576 atoms): 96 s on one H100.", "dielectric-dependent r²SCAN hybrid single point of the defect in the perfect supercell, with a search for lower electronic states, in our DFT code (576 atoms): 147 s on one H100.", "dielectric-dependent r²SCAN hybrid single point of the host alone in the perfect supercell, with a search for lower electronic states, in our DFT code (576 atoms): 143 s on one H100."]}